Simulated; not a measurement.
{"property": "capture of carriers at a defect's level", "host": "α-Al₂O₃", "formula": "Al2O3", "space_group": "R-3c", "defect": "Ga on a site of Al next to Zr on a site of Al", "symbol": "Ga_Al–Zr_Al", "level": "(+1/0)", "series": ["Capture at the levels of Ga_Al–Zr_Al in α-Al₂O₃", "Capture at the (+1/0) level of Ga_Al in α-Al₂O₃, alone and with a neighbouring defect", "Capture at the (+1/0) level of Zr_Al in α-Al₂O₃, alone and with a neighbouring defect"], "method": "Every value is calculated by DFT, and not measured, in our plane-wave PAW DFT code. Each is under its method's name: the screened hybrid HSE06; DD-r²SCAN, which is r²SCAN with a share of 1/ε∞ = 0.322 of unscreened exact exchange; the middle-range hybrid HISS; or plain r²SCAN, whose gap is too narrow. The cell has 190 sites, on r²SCAN's lattice, with one mean-value k-point and smooth cutoffs centred on 510 eV (HSE06 and HISS) and 540 eV (DD-r²SCAN and r²SCAN). Each charge's start came from a search of many sites, shapes and spins in r²SCAN and HSE06, on an earlier build. HSE06 relaxed those starts. To find two states that a downhill path joins, one charge's structure is then given the other charge and relaxed. Each method relaxed both states at those spins, and followed each along the line through the minima, with closed shells kept unpolarised. Lower electronic states were searched for at both minima's structures, and not at the other points. The points take a looser SCF tolerance than the default, which moved a test's energy by under 0.2 meV. Where the carrier leaves its orbital on the defect, the difference of the two curves is extended as a straight line. Levels have Kumagai and Oba's correction (Phys. Rev. B 89, 195205), and count from that method's own band edges. The ions beyond the cell are added, as a second vibration that a point charge displaces, to the relaxation energies, Huang–Rhys factors, light, barriers and cross-sections. Cross-sections follow Alkauskas, Yan and Van de Walle (Phys. Rev. B 90, 075202), on each method's anharmonic curves. All take HSE06's electron–phonon coupling with the bands within 26 meV of the edge, uncorrected for the cell's charge, and a point charge's Sommerfeld factor at HSE06's harmonic mean mass. That analysis is by our own code. There is no spin–orbit coupling, dispersion term, vibrational entropy or narrowing of the gap by vibrations.", "lab_check": {"result": "This kind missed most of the marks that were set before it was compared with measurements. Only its levels passed. The figures are HSE06's, mostly for Si, Ge and GaN, and no gate oxide or silicon nitride was checked.", "levels": "Passed in HSE06 and DD-r²SCAN, and missed in the other two. 55 of 57 were found, and missed by 0.13 eV on average (10% of the gap), and by up to 0.67. DD-r²SCAN's missed by 0.13, HISS's by 0.18 and r²SCAN's by 0.28. Differences within a host missed by 0.14 eV, which is 90% of their mean size, though those over 0.2 eV had the right sign in 93% of pairs. The only three in oxides (Ga₂O₃ and ZnO) were all about 0.4 eV too shallow (34 to 71% of their depth). HSE06's gaps of GaN and AlN are 8% too narrow, and the other hybrids' 5 to 16% too wide. Oxides' gaps may be further off.", "relaxation_energies": "Missed. 20 were too large by 0.17 eV on average (53% of the measured mean), as an offset and not a factor, and the other hybrids' were larger still. In GaN about 0.07 eV of that comes from how the measured ones are defined. Changes within a host were good to 28%, and those over 0.1 eV had the right sign in 96% of pairs. Ten phonon energies were 37% too low, largely as they leave out the ions beyond the cell.", "light": "Missed. All 16 energies were too low, by 0.45 eV on average (17%; DD-r²SCAN's missed by 12% and HISS's by 11%) and by up to 1.3 in ZnO, though changes over 0.2 eV within a host all had the right sign. Ten widths in GaN were within 11% on average, but their order was unreliable.", "cross_sections": "Missed badly. 30 of 44 got a value. The 16 that release under three times their relaxation energy were off by a median factor of 10, and by up to 10⁵. The other 14 were off by a median factor of about 6,000, and by up to 10¹⁰ or more, nearly all too low, as were all 7 at attractive centres.", "barriers": "Missed. The cross-sections' own had a value for only 11, which missed by 0.02 eV on average, or as much as their size. Of the 16 classical barriers on the curves, 8 were under 0.1 eV, and the rest were 0.12 to 2.3 eV. So a high barrier or a small cross-section here doesn't show that the real capture is slow."}, "known_error": "A random sample, of 69 levels of 25 defects, was repeated in HSE06 in a cell about twice as large, at one k-point. In gaps over 2 eV the levels moved by 0.3% of the gap on average, the relaxation energies by 1.5% of their mean and the barriers by 5% of theirs. In narrower gaps those were 1.3%, 7% and 27%, the last mostly in a few cases. Cross-sections typically moved under twofold, but at worst by over 10⁵ (in Ge). By the later, fuller set of those repeats, about one in nine distances between the minima, and one in seven Huang–Rhys factors, moved by 10% or more. Searching 26 crossings in all coordinates changed their barriers by about 20% of their mean, and lowered 5 by over 0.1 eV. In a small cell, VASP's HSE06 repeated 172 sums of the two relaxation energies to 0.3% of their mean in the wider gaps, and to 0.5% in the narrower. In one more it ended in another electronic state, and was 55% higher. A barrier that rests on an extended curve is rough. Searching 61 defects again, with three times the random moves, found a lower state at 7 of their 183 stable charges (4%).", "definitions": "Q is the mass-weighted distance along the straight line from the higher charge's minimum (x = 0) to the lower's (x = 1). A charge's relaxation energy is its energy at the other's structure above its own minimum. Its phonon energy is from the cell's curvature along Q about that minimum, and its Huang–Rhys factor counts the phonons in its relaxation. A barrier on the curves is the least classical energy at which the two states meet, with the carrier at its band's edge. Tunnelling or a crossing off the line can make a real activation energy far lower, and a repulsive centre's field adds to it. Marcus's is (released − λ)²/4λ, for the mean relaxation energy λ, where the two are within twofold. A capture is inverted if it releases more than the final charge's relaxation energy. Light's energies are vertical ones, between the level and that band's edge. They're given where they lie in the gap and both charges keep the carrier on the defect, and don't show that it glows. A width is at half height, for a Gaussian. It takes one vibration along the line for all those in the cell, and so is narrower than they would give wherever soft and stiff ones both take part. A cross-section is for direct capture by many phonons alone, into one final structure, and is the coefficient over √(3kT/m), with the density-of-states mass. It leaves out capture through excited or hydrogen-like states, other vibrations, Auger capture and light, so a real one can be far larger. The carrier is taken to be in its band, though many oxides trap holes by themselves. A host's atom between the sites, with an empty site beside it, has sometimes just swung aside by about 1 Å, with its bonds whole. A small v is a vacancy.", "notes_with_values_in_HSE06_unless_they_name_another_method": ["Some of these results are doubtful; see the notes after them."], "band_gap_eV": {"HSE06": 8.11, "DD-r²SCAN": 10.15, "HISS": 9.45, "r²SCAN": 7.15}, "level_above_valence_band_eV": {"HSE06": 6.15, "DD-r²SCAN": 7.13, "HISS": 6.73, "r²SCAN": 5.42}, "distance_between_the_minima_u½Å": {"HSE06": 1.17, "DD-r²SCAN": 1.2, "HISS": 1.19, "r²SCAN": 1.18}, "longest_move_of_an_atom_Å": {"HSE06": 0.1, "DD-r²SCAN": 0.1, "HISS": 0.1, "r²SCAN": 0.09}, "part_of_each_relaxation_energy_from_ions_beyond_the_cell_eV": 0.39, "states": [{"charge": 1, "net_spin_μB": 0, "structure_in_HSE06": "One Ga lies on a 6-fold site of Al, with 6 O at 1.87 to 2.10 Å. One Zr lies on a 6-fold site of Al, with 6 O at 1.98 to 2.13 Å. Those two atoms are 2.89 Å apart.", "relaxation_energy_eV": {"HSE06": 1.17, "DD-r²SCAN": 1.22, "HISS": 1.22, "r²SCAN": 1.14}, "phonon_energy_meV": {"HSE06": 70, "DD-r²SCAN": 71, "HISS": 72, "r²SCAN": 68}, "Huang_Rhys_factor": {"HSE06": 15.0, "DD-r²SCAN": 15.0, "HISS": 15.0, "r²SCAN": 15.0}}, {"charge": 0, "net_spin_μB": 1, "structure_in_HSE06": "One Ga lies on a 6-fold site of Al, with 6 O at 1.89 to 2.07 Å. One Zr lies on a 6-fold site of Al, with 6 O at 2.00 to 2.19 Å. Those two atoms are 2.85 Å apart.", "relaxation_energy_eV": {"HSE06": 1.16, "DD-r²SCAN": 1.22, "HISS": 1.24, "r²SCAN": 1.1}, "phonon_energy_meV": {"HSE06": 68, "DD-r²SCAN": 70, "HISS": 70, "r²SCAN": 66}, "Huang_Rhys_factor": {"HSE06": 15.0, "DD-r²SCAN": 16.0, "HISS": 16.0, "r²SCAN": 14.0}}], "electron_capture": {"reaction": "Ga_Al–Zr_Al(+1) + e⁻ → Ga_Al–Zr_Al(0)", "centre": "attractive", "energy_released_eV": {"HSE06": 1.96, "DD-r²SCAN": 3.02, "HISS": 2.71, "r²SCAN": 1.73}, "barrier_rests_on_an_extended_curve_in": "HSE06, DD-r²SCAN and HISS", "Marcus's_barrier_eV": {"HSE06": 0.14, "DD-r²SCAN": 0.66, "HISS": 0.45, "r²SCAN": 0.08}, "emitted_light_eV": {"HSE06": 0.8, "DD-r²SCAN": 1.8, "HISS": 1.47, "r²SCAN": 0.64}, "absorbed_light_that_frees_the_carrier_eV": {"HSE06": 3.13, "DD-r²SCAN": 4.24, "HISS": 3.94, "r²SCAN": 2.87}, "doubts_on_the_cross_section": "An attractive centre often captures much faster through its hydrogen-like states.", "direct_multiphonon_cross_section_at_300_K_cm²": {"HSE06": 1.5e-16, "DD-r²SCAN": 6.7e-20, "HISS": 1.4e-18, "r²SCAN": 2.5e-16}, "its_range_among_the_hybrids_in_decades": 3.4, "in_HSE06": {"coupling_eV_per_u½Å": 0.0099, "coupling_taken_at": "Ga_Al–Zr_Al(0)", "Sommerfeld_factor_at_300_K": 10.0, "coefficient_at_300_K_cm³_per_s": 2.9e-09, "cross_section_cm²": {"150 K": 2.6e-16, "450 K": 1.3e-16}, "its_activation_energy_near_300_K_eV": -0.01}}, "hole_capture": {"reaction": "Ga_Al–Zr_Al(0) + h⁺ → Ga_Al–Zr_Al(+1)", "centre": "neutral", "energy_released_eV": {"HSE06": 6.15, "DD-r²SCAN": 7.13, "HISS": 6.73, "r²SCAN": 5.42}, "barrier_on_the_curves_eV": {"HSE06": "over 2.5", "DD-r²SCAN": "over 2.5", "HISS": "over 2.5", "r²SCAN": "over 2.5"}, "Marcus's_barrier_eV": {"HSE06": "over 2.5", "DD-r²SCAN": "over 2.5", "HISS": "over 2.5", "r²SCAN": "over 2.5"}, "emitted_light_eV": {"HSE06": 4.99, "DD-r²SCAN": 5.91, "HISS": 5.51, "r²SCAN": 4.28}, "its_width_at_0_K_eV": {"HSE06": 0.72, "DD-r²SCAN": 0.74, "HISS": 0.74, "r²SCAN": 0.71}, "absorbed_light_that_frees_the_carrier_eV": {"HSE06": 7.32, "DD-r²SCAN": 8.35, "HISS": 7.97, "r²SCAN": 6.51}, "doubts_on_the_cross_section": "In HSE06 the capture releases over three times its relaxation energy, where one vibration gives far too little, and other routes usually take over.", "direct_multiphonon_cross_section_at_300_K_cm²": {"HSE06": "under 1e-24", "DD-r²SCAN": "under 1e-24", "HISS": "under 1e-24", "r²SCAN": "under 1e-24"}, "in_HSE06": {"coupling_eV_per_u½Å": 0.036, "coupling_taken_at": "Ga_Al–Zr_Al(0)", "Sommerfeld_factor_at_300_K": 1.0}}, "agreement_between_methods": {"the_level_lies": {"in the gap's upper half": "HSE06, DD-r²SCAN, HISS and r²SCAN"}, "the_lower_barrier_on_the_curves_is": {"the electron's": "HSE06, DD-r²SCAN, HISS and r²SCAN"}, "the_electron's_capture_is": {"inverted": "HSE06, DD-r²SCAN, HISS and r²SCAN"}, "the_hole's_capture_is": {"inverted": "HSE06, DD-r²SCAN, HISS and r²SCAN"}, "range_of_λ_among_the_hybrids_as_percent_of_its_mean": 5}, "atoms_in_HSE06": {"orbital_that_takes_the_carrier": "By Löwdin's projections at x = 0.5 and one k-point, which can make like atoms differ, it has 82% on Zr1 (mostly d), and 0% on the half of the atoms that is furthest from the defect.", "bonds_and_near_distances_that_change_most_Å_from_+1_to_0": ["O5–Zr1 1.980 → 2.088", "O6–Zr1 1.980 → 2.074", "O5–Al1 2.017 → 1.944", "O9–Zr1 2.126 → 2.192", "O5–Al3 1.930 → 1.864", "O6–Al2 1.930 → 1.868"], "columns": "atom | place at x = 0, in Å from the defect's middle | move to x = 1, in Å | moments at x = 0 and 1, in μB | Bader charges likewise", "nearest_atoms": ["Ga1 | 0.00 0.00 -1.45 | 0.00 0.01 0.05 | 0.00 0.01 | 2.03 2.03", "Zr1 | 0.00 0.00 1.45 | -0.04 0.03 0.00 | 0.00 0.70 | 2.71 2.18", "O1 | -0.96 1.43 -2.19 | 0.00 0.00 -0.01 | 0.00 0.00 | -1.61 -1.61", "O2 | -0.76 -1.55 -2.19 | 0.01 0.01 -0.01 | 0.00 0.00 | -1.61 -1.62", "O3 | 1.72 0.12 -2.19 | 0.00 0.00 -0.01 | 0.00 0.00 | -1.61 -1.61", "O4 | -0.82 1.63 2.20 | -0.02 0.06 0.02 | 0.00 0.01 | -1.59 -1.62", "O5 | 1.83 -0.10 2.20 | 0.06 -0.04 0.02 | 0.00 0.04 | -1.59 -1.66", "O6 | -1.00 -1.53 2.20 | -0.06 -0.08 0.01 | 0.00 0.05 | -1.59 -1.66", "O7 | 0.80 -1.32 -0.02 | 0.00 0.00 -0.01 | 0.00 0.00 | -1.57 -1.58", "O8 | -1.54 -0.03 -0.02 | -0.05 -0.02 -0.05 | 0.00 0.03 | -1.57 -1.59", "O9 | 0.74 1.35 -0.02 | 0.03 0.04 -0.04 | 0.00 0.03 | -1.57 -1.59", "Al1 | 2.47 -1.42 0.82 | -0.03 0.03 0.03 | 0.00 0.01 | 2.59 2.59", "Al2 | -2.41 -1.41 3.52 | 0.01 -0.02 -0.01 | 0.00 0.01 | 2.59 2.59", "Al3 | 2.42 -1.38 3.52 | -0.01 0.01 -0.01 | 0.00 0.01 | 2.59 2.59"]}, "curves_in_HSE06": {"columns": "x | Q in u½Å | the cell's energy in eV above its own minimum, of Ga_Al–Zr_Al(+1) | of Ga_Al–Zr_Al(0). Brackets mark a point that the curve leaves out, as one charge's electrons are changing their state there or before it, and a dash one that wasn't obtained.", "points": ["-1.74 | -2.03 | 2.610 | –", "-1.29 | -1.51 | 1.408 | –", "-0.85 | -1.00 | 0.608 | –", "-0.42 | -0.49 | 0.145 | (1.470)", "0.00 | 0.00 | 0.000 | (0.769)", "0.25 | 0.29 | 0.050 | 0.440", "0.50 | 0.59 | 0.197 | 0.194", "0.75 | 0.88 | 0.438 | 0.048", "1.00 | 1.17 | 0.772 | 0.000", "1.42 | 1.67 | 1.542 | 0.137", "1.89 | 2.21 | 2.668 | 0.595", "2.37 | 2.78 | 4.126 | 1.395", "2.88 | 3.38 | 5.986 | 2.595"]}, "host_crystal": {"primitive_cell_Å": ["-4.7596 0.0000 0.0000", "2.3798 -4.1219 0.0000", "-2.3798 1.3740 4.3321"], "supercell_matrix": [[-2, -3, -1], [0, 2, -1], [3, 0, -1]], "nearest_image_Å": 12.7, "means_over_directions_in_r²SCAN": {"optical_permittivity": 3.1, "static_permittivity": 10.1, "mean_longitudinal_optical_phonon_meV": 108}, "masses_of_one_band_and_valley_in_HSE06": {"electron": {"density_of_states": 0.38, "harmonic_mean": 0.38}, "hole": {"density_of_states": 2.1, "harmonic_mean": 0.9}}}, "notes_on_the_results": {"notes_with_values_in_HSE06_unless_they_name_another_method": ["Ga_Al–Zr_Al(0) is never the lowest charge (a negative U), by at least 0.08 eV: +1 and -1 are equal at 6.07 eV from the valence band's edge.", "In HSE06, DD-r²SCAN and HISS the carrier changes its orbital on the defect between the minima. The curves keep to one orbital, so barriers beyond that change are less sure."]}, "run_times": ["HSE06 relaxation and search for lower electronic states in our DFT code, 3 runs (190 atoms): 19 to 49 s each on one H100.", "HSE06 in our DFT code: both charges' relaxations, the points of both curves, and the searches for lower electronic states (190 atoms): 264 s on one H100.", "HSE06 relaxation of the perfect supercell, and band edges in the primitive cell, in our DFT code (190 atoms): 22 s on one H200.", "HSE06 electron–phonon couplings with the band edges in our DFT code (190 atoms): 124 s on one H100.", "DD-r²SCAN in our DFT code: both charges' relaxations, the points of both curves, and the searches for lower electronic states (190 atoms): 392 s on one H100.", "DD-r²SCAN relaxation of the perfect supercell, and band edges in the primitive cell, in our DFT code (190 atoms): 14 s on one H200.", "HISS in our DFT code: both charges' relaxations, the points of both curves, and the searches for lower electronic states (190 atoms): 369 s on one H100.", "HISS relaxation of the perfect supercell, and band edges in the primitive cell, in our DFT code (190 atoms): 28 s on one H200.", "r²SCAN in our DFT code: both charges' relaxations, the points of both curves, and the searches for lower electronic states (190 atoms): 838 s on 32 vCPUs (Intel Xeon 6975P-C).", "r²SCAN relaxation of the perfect supercell, and band edges in the primitive cell, in our DFT code (190 atoms): 12 s on 32 vCPUs (AMD EPYC)."]}